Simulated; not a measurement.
{"formula": "In2ThBr6", "space_group": "C2/c", "property": "refractive index and optical absorption", "method": {"name": "r²SCAN+rVV10 by independent particles, moved to HSE06's gap, without excitons, local fields, phonons or spin–orbit coupling", "program": "dft", "known_error": "In our tests on 54 crystals with direct gaps over 1.2 eV, it missed the refractive index measured below the gap by 3% on average, while Abbe numbers were about a quarter too high, and absorption near the edge was often only half the measured."}, "notes": ["The onsets share the error of HSE06's gap. In our tests on 31 oxides and halides of Zn, Cd, Ga, In, Ge, Sn or Sb, HSE06's gap was nearly always narrower than the measured one, by 0.55 eV on average.", "Coordinates of k are in the reciprocal axes of the conventional cell.", "The remaining notes are on the crystal's structure and ground state.", "The gap of a halide in r²SCAN+rVV10 is typically 25 to 35% too narrow, by our tests."], "caution": "The crystal's structure or ground state is in some doubt; see the notes after the results.", "structure": {"cell": {"a": 8.81, "b": 14.362, "c": 9.014, "beta": 92.97}, "sites": [["In", "8f", 0.0038, 0.1522, 0.0067], ["Th", "4e", 0, 0.441, 0.25], ["Br", "8f", 0.037, 0.3832, 0.9437], ["Br", "8f", 0.1931, 0.0077, 0.2753], ["Br", "8f", 0.2023, 0.2745, 0.2858]], "relaxed_in": "r²SCAN+rVV10", "starting_structure": "a calculated one from the Materials Project"}, "values": {"refractive_index_at_long_wavelengths": 2.22, "electronic_permittivity": 4.93, "refractive_index_at_589_nm": 2.33, "refractive_index_at_589_nm_by_polarisation": {"at 28° from c": 2.3, "at 25° from a": 2.35, "along b": 2.35}, "birefringence_at_long_wavelengths": 0.048, "birefringence_at_589_nm": 0.057, "abbe_number": 14, "onset_of_direct_absorption_at_1_per_μm_eV": 3.62, "onset_above_band_gap_eV": 0.12, "onset_of_direct_absorption_at_10_per_μm_eV": 3.94, "direct_absorption_at_589_nm_per_μm": 0, "efficiency_of_an_ideal_solar_cell_0.5_μm_thick_by_direct_absorption_percent": 0.8}, "ground_state": {"method": "r²SCAN+rVV10", "program": "dft", "energy_above_hull_meV_per_atom": 0, "magnetic_order": "none"}, "notes_on_the_results": {"notes": ["Every transition is moved up by 0.60 eV, which makes the least direct gap 3.60 eV, as in HSE06. The band gap in HSE06 is 3.51 eV, and without phonons nothing is absorbed between the two.", "The transition across r²SCAN+rVV10's least direct gap, at a point near k = (0.57, 0, −0.11), is weak: its Kane energy 2|p|²/m is 0.29 eV, as a mean over polarisations. The first transition at that point whose mean Kane energy is 1 eV or more lies 0.83 eV higher.", "Some polarisation reaches 1 per μm at 3.60 eV, and at 3.76 eV all of them do, a spread of 0.17 eV. The first polarisation lies along b and the last at 16° from a, 90° apart.", "Up to 11 eV, the mean ε₂, smoothed, has a peak of 8.5 at 5.5 eV.", "The remaining notes are on the crystal's structure and ground state.", "Learned potentials relaxed some other structures of this formula and put them higher, and DFT didn't calculate them, so one may still be lower."]}, "run_times": {"this_property": ["HSE06 single point with band energies (18 atoms, 3×3×3 k-mesh, bands at 7 k-points): 42 s on 32 vCPUs (AMD EPYC).", "r²SCAN+rVV10 single point with independent-particle optics (18 atoms, 32 k-points, 123 empty bands): 14 min on 4 vCPUs (AMD EPYC).", "r²SCAN+rVV10 single point with independent-particle optics (18 atoms, 32 k-points, 1 k-point for the optics, 65 empty bands): 22 s on 16 vCPUs (AMD EPYC).", "Together these used 83 vCPU-minutes."]}}